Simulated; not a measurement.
{"formula": "LiCoCl3", "space_group": "P2_1/m", "property": "orbital make-up of the electronic states", "method": {"name": "r²SCAN+U+rVV10 (U = 2.3 eV on Co), with Löwdin's projections of the states", "program": "our DFT code", "known_error": "In our tests on eleven compounds of Cr to Ni, VASP's U, which acts on other orbitals than our DFT code's, gave the d states 1 to 9 points more of the valence edge, in one made the lowest empty state another band's, and moved the d states' centre up by up to 0.4 eV and the anion's p down by up to 0.6 in the five where those were compared, while another choice of orbitals often changes a share by 10 to 60% of itself."}, "notes": ["Our DFT code projects the states on free atoms' orbitals, made orthogonal by Löwdin's method, and our own script averages over energy, so counts and shares are approximate.", "A shell's centre is the mean energy of the middle 80% of its filled states, over all its element's atoms, and its marks are the means around their 10% and 90% points. Its count includes its share of the bonds, so a formally empty shell has one too.", "Energies are from the valence-band top, and states are counted down to −12 eV, or −17 for Cl 3p. A shell may have gaps between its marks, so its centre is a mean and needn't be a level. Weight in a distant band can pull a mark far out, and the centre too.", "The U lowers the filled states of the shell that it acts on and raises the empty ones, so these figures depend on its size.", "The shares of the highest filled and the lowest empty state are means over any states that are degenerate with them. Those within 0.3 eV can differ, since a flatter band nearby can outweigh that state.", "The rest of the states lies in shells that aren't named, such as most elements' outer s, or in no orbital, as between the atoms. Most metals' empty p shells aren't projected on, so their neighbours' counts and shares take in part of that weight.", "The remaining notes are on the crystal's structure and ground state.", "In our tests on five chlorides and bromides, the gap in r²SCAN with a U was up to 1.5 eV too narrow.", "r²SCAN+U+rVV10 can choose the wrong magnetic order, or give one to a crystal that really has none."], "caution": "The crystal's structure or ground state is in some doubt; see the notes after the results.", "values": {"filled_shells": {"Co 3d": {"electrons_per_atom": 7.2, "centre_eV": -2.92, "lower_mark_eV": -4.8, "upper_mark_eV": -0.5}, "Cl 3p": {"electrons_per_atom": 5.7, "centre_eV": -1.95, "lower_mark_eV": -3.9, "upper_mark_eV": -0.6}}, "shares_within_0.3_eV_of_the_valence_band_top_percent": {"Cl 3p": 61, "Co 3d": 38, "the rest": 1}, "shares_within_0.3_eV_of_the_conduction_band_bottom_percent": {"Co 3d": 85, "Cl 3p": 9, "the rest": 5}, "shares_of_the_highest_filled_state_percent": {"Cl 3p": 65, "Co 3d": 34, "the rest": 1}, "shares_of_the_lowest_empty_state_percent": {"Co 3d": 85, "Cl 3p": 9, "the rest": 6}}, "structure": {"cell": {"a": 7.041, "b": 3.653, "c": 8.849, "beta": 100.72}, "sites": [["Li", "2e", 0.1817, 0.25, 0.1314], ["Co", "2e", 0.2949, 0.25, 0.6951], ["Cl", "2e", 0.068, 0.25, 0.8486], ["Cl", "2e", 0.5908, 0.25, 0.8446], ["Cl", "2e", 0.7467, 0.25, 0.4639]], "relaxed_in": "r²SCAN+U+rVV10 (U = 2.3 eV on Co)", "starting_structure": "a calculated one from the Alexandria database"}, "ground_state": {"method": "r²SCAN+U+rVV10", "program": "our DFT code", "energy_above_hull_meV_per_atom": 62, "magnetic_order": "antiferromagnetic"}, "notes_on_the_results": {"notes": ["The remaining notes are on the crystal's structure and ground state.", "The crystal's relaxation moved far from the starting structure.", "The electrons with a U may settle in several states, and this is the lowest that a search found in this cell."]}, "run_times": {"this_property": ["Our DFT code, r²SCAN+U+rVV10 single point with density of states (20 atoms, 48 k-points, 567-point k-mesh for the density of states, spin-polarised): 8.3 min on 16 vCPUs (AMD EPYC)."]}}